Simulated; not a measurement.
{"formula": "Tl2ThBr4Cl2", "space_group": "C2/m", "property": "relaxed structure and formation energy", "method": {"name": "r²SCAN+rVV10", "program": "our DFT code"}, "notes": ["The values with spin–orbit coupling rest on a further run, with no atom moved. All the others leave it out. In our tests on ThN and ThTe, the coupling raised the formation energy by 0.01 eV per atom in our DFT code, but by 0.06 and 0.03 in VASP.", "The hull is built from a list of measured and predicted phases of these elements, in the same method. Most of those were relaxed by a learned potential and then loosely by DFT, which in a few left the potential's cell as it was.", "In our tests the cohesive energies of Th to Cm missed by up to 1 eV per atom.", "Without spin–orbit coupling, which lowers free atoms of Tl, Pb, Bi and Po, the cohesive energy is too high.", "The formation energy is relative to hcp Tl, fcc Th, solid Br₂ and Cl₂ molecules.", "Our list of phases has no other structure of this formula, so none was compared.", "Thorium has no stable isotope, so this crystal is radioactive.", "Without spin–orbit coupling, the gap in r²SCAN+rVV10 of a halide of Tl or Pb is typically about 10% too narrow.", "With spin–orbit coupling a gap in r²SCAN+rVV10 is usually too narrow, so it needn't be nearer the real one than the gap without."], "caution": "Some of these results are doubtful; see the notes after them.", "values": {"formation_energy_eV_per_atom": -1.663, "energy_above_hull_meV_per_atom": 43, "cohesive_energy_eV_per_atom": 3.84, "band_gap_eV": 3.81, "gap_is_direct": false, "least_direct_gap_eV": 3.89, "density_g_per_cm3": 5.68, "volume_Å3_per_atom": 33.48, "magnetic_order": "none", "formation_energy_with_spin_orbit_eV_per_atom": -1.622, "band_gap_with_spin_orbit_eV": 3.5, "least_direct_gap_with_spin_orbit_eV": 3.57, "dimensions_of_bonding": 3, "is_polar": false, "nearest_neighbours_Å": {"Th–Cl": 2.65, "Th–Br": 2.84, "Tl–Cl": 3.24}, "neighbours": {"Tl": "3 Cl (1 at 3.24 and 2 at 3.87 Å) and 4 Br (2 at 3.35 and 2 at 3.42 Å) [2 more Br at 4.01 Å]", "Th": "2 Cl at 2.65 Å and 4 Br at 2.84 Å [ThCl₂Br₄ octahedron]", "Br": "1 Th at 2.84 Å and 2 Tl at 3.35 and 3.42 Å", "Cl": "1 Th at 2.65 Å and 3 Tl (1 at 3.24 and 2 at 3.87 Å)"}, "lowest_mixture_of_other_formulas": [{"formula": "Tl2ThBr6", "space_group": "C2/c", "share_of_atoms": 0.667, "formation_energy_eV_per_atom": -1.547, "structure_is_by_analogy": true}, {"formula": "Tl2ThCl6", "space_group": "C2/c", "share_of_atoms": 0.333, "formation_energy_eV_per_atom": -2.025, "structure_is_by_analogy": true}], "energy_above_that_mixture_meV_per_atom": 43}, "structure": {"cell": {"a": 12.911, "b": 7.608, "c": 7.773, "beta": 127.88}, "sites": [["Tl", "4i", 0.2402, 0, 0.745], ["Th", "2a", 0, 0, 0], ["Br", "8j", 0.0487, 0.2584, 0.793], ["Cl", "4i", 0.2524, 0, 0.3416]], "relaxed_in": "r²SCAN+rVV10", "before_relaxation": {"source": "a calculated one from the Alexandria database", "space_group": "C2/m", "cell": {"a": 13.799, "b": 8.019, "c": 7.453, "beta": 115.18}, "sites": [["Tl", "4i", 0.2647, 0, 0.7925], ["Th", "2a", 0, 0, 0], ["Br", "8j", 0.0798, 0.2495, 0.8216], ["Cl", "4i", 0.1897, 0, 0.3143]]}}, "notes_on_the_results": {"notes": ["DFT reaches this structure both by itself and after a learned potential has taken the relaxation's first steps. No distortion of lower symmetry was looked for, except any that an order of spins or orbitals brings, so the crystal may be unstable against one.", "The crystal's relaxation moved far from the starting structure.", "Through its 4 Br and 3 Cl, Tl shares edges with 4 Tl and 3 Th, and corners with 2 Tl and 1 Th. Through its 4 Br and 2 Cl, Th shares edges with 6 Tl, and corners with 2 Tl.", "No moments survive from a start with parallel spins.", "The band gap is indirect, from the zone-boundary point k = (0.5, 0.5, −0.5) to the zone-boundary point k = (1, 0, 0). The least direct gap lies at a point near k = (1, 0.06, 0). Here k is in the reciprocal axes of the conventional cell."], "on_the_method": {"known_error": "On compounds with a large volume per atom in our tests, it missed measured formation enthalpies by 0.06 eV per atom and volumes by 1.7% on average. Its competing phases and elements may have used any of our builds. Put on one zero, their energies agreed within 0.13 meV per atom in nine of ten, but about one magnetic run in fifty ended in another state."}}, "run_times": {"relaxation_and_ground_state": ["The learned potential PET-MAD, first guess at the structure, which DFT may not use (9 atoms): 13 s on 4 vCPUs (AMD EPYC).", "Our DFT code, r²SCAN+rVV10 single point, 3 runs (9 atoms): from 11 s (24 k-points) to 21 s (3×3×3 k-mesh, spin-polarised) on 4 vCPUs (Intel Xeon), summing to 46 s.", "Our DFT code, r²SCAN+rVV10 relaxation, 4 runs (9 atoms): from 15 s (3×3×3 k-mesh, 2 steps) to 29 s (3×3×3 k-mesh, 9 steps) on 4 vCPUs (Intel Xeon), summing to 89 s.", "Our DFT code, r²SCAN+rVV10 relaxation (9 atoms, 5×5×5 k-mesh, 2 steps): 5 s on 16 vCPUs (AMD EPYC).", "Our DFT code, r²SCAN+rVV10 single point with band energies (9 atoms, 3×3×3 k-mesh, bands at 79 k-points): 11 s on 16 vCPUs (Intel Xeon).", "Our DFT code, r²SCAN+rVV10 single point with band energies, 3 runs (9 atoms, 3×3×3 k-mesh): from 13 s (bands at 21 k-points) to 15 s (bands at 9 k-points) on 4 vCPUs (Intel Xeon), summing to 41 s.", "Our DFT code, r²SCAN+rVV10+SOC single point with band energies, 2 runs (9 atoms, 24 k-points): 5 s (bands at 11 k-points) and 5 s (with a search for the band edges over many further k-points) on 16 vCPUs (AMD EPYC).", "Together these used 20 vCPU-minutes."]}}